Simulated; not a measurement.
{"formula": "LaBO3", "space_group": "P-1", "property": "band gap", "method": {"name": "HSE06, without phonons or spin–orbit coupling, but for the values that name the coupling", "program": "dft"}, "values": {"band_gap_eV": 6.83, "gap_type": "direct", "valence_top_at": "Γ", "conduction_bottom_at": "Γ", "least_direct_gap_eV": 6.83, "band_gap_with_spin_orbit_eV": 6.83}, "structure": {"cell": {"a": 6.488, "b": 6.656, "c": 6.654, "alpha": 95.72, "beta": 104.7, "gamma": 106.53}, "sites": [["La", "2i", 0.0565, 0.2005, 0.2843], ["La", "2i", 0.4522, 0.7418, 0.1713], ["B", "2i", -0.0135, 0.2654, 0.77], ["B", "2i", 0.486, 0.7538, 0.7235], ["O", "2i", 0.07, 0.5554, 0.2553], ["O", "2i", 0.1167, 0.8686, 0.1109], ["O", "2i", 0.1241, 0.1961, 0.672], ["O", "2i", 0.3523, 0.8575, 0.7899], ["O", "2i", 0.4127, 0.3589, 0.1394], ["O", "2i", 0.4522, 0.2233, 0.4558]], "relaxed_in": "r²SCAN", "starting_structure": "a calculated one from the Open Quantum Materials Database"}, "ground_state": {"method": "r²SCAN", "program": "dft", "energy_above_hull_meV_per_atom": 19, "band_gap_eV": 5.31, "magnetic_order": "none"}, "notes_on_the_results": {"notes": ["Spin–orbit coupling doesn't change the gap in r²SCAN on this structure, and so is taken not to change HSE06's.", "The remaining notes are on the crystal's structure and ground state.", "The crystal lies 19 meV per atom above another structure of this formula, a measured one (COD 2208746) in space group Pnma."], "on_the_method": {"known_error": "In our tests on 19 crystals other than halides to which it gave over 6 eV, HSE06 missed the measured gap, mostly an edge of absorption, by 0.65 eV on average, and was usually too narrow."}}, "run_times": {"this_property": ["HSE06 single point with band energies (20 atoms, 3×3×3 k-mesh, bands at 9 k-points): 24 s on 16 vCPUs (AMD EPYC).", "r²SCAN+SOC single point with band energies (20 atoms, 36 k-points, with a search for the band edges over many further k-points): 21 s on 16 vCPUs (AMD EPYC).", "Together these used 12 vCPU-minutes.", "Of these, the runs added for a study of the band edges with spin–orbit coupling (methods run: r²SCAN+SOC) used 5.6 vCPU-minutes.", "A calculation may also rest on runs that weren't added for it."]}}